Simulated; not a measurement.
{"material": "bilayer ZrCl₂", "family": "bilayers of layered halides, oxides and other crystals", "design": {"layer": "ZrCl2"}, "joint": "bilayer ZrCl₂", "method": "Two layers in vacuum, at 0 K, with their atoms and lattice relaxed in r²SCAN+rVV10 (PAW, 500 eV, and 700 eV for the lattice). They are also pressed up to 1.2 Å closer and relaxed again, and the lower minimum is kept. Stiffnesses are those between the layers' centres of mass, with each plane of atoms free to move as a whole, and that for shear is the mean of two directions. The parted layers keep the joint's lattice. Where a crystal has two unlike gaps that alternate, only one is calculated. Band gaps are found on a k-mesh, where any spin–orbit shift is r²SCAN's, and any shift to HSE06 is interpolated from a mesh that may be coarser. Energies and forces have no spin–orbit coupling or dipole correction. No other stacking, magnetic order or charge-density wave is sought.", "check_against_measurements": {"summary": "The gap was compared with those of 43 bulk crystals (Crystallography Open Database), 36 of them with halogens outermost. On the 40 that gave a value it was 0.02 Å too wide on average, and 0.11 Å off in a change between two of them, against 1.0 Å for predicting none. Only three had gaps under 2 Å, which came out about 0.16 Å too narrow, and without them the error is 0.09 Å against 0.46. All but one had at most 8 atoms in a layer's cell, as only half of the list does. The comparison leaves out hydroxides, which are unchecked, and five layers with pnictogens outermost that had been compared earlier, one of which was 1.1 Å wider than its bulk crystal. The stiffnesses were compared with 13 crystals' each, nearly all from a bulk crystal's elastic constants or vibrations, which needn't be a bilayer's. A change in the shear stiffness was off by a factor of 2.3, against 2.7 for predicting none, and one in the normal stiffness by a factor of 2.6, which is no better than predicting none. Without that same pnictogen the factors are 1.5 and 1.9. The work of separation is unchecked.", "properties": {"gap between the layers": {"bar": "met", "least_change_taken_as_resolved": "0.35 Å"}}, "failed": {"normal stiffness": "an error in a change of 0.96 in the logarithm, against a bar of 0.25 and 0.88 for predicting no change"}}, "start": "The layers began as they lie in a measured crystal, of space group 160 (the Crystallography Open Database's entry 1530902; Vestnik Moskovskogo Universiteta, Khimiya 14, 67, 1973). Their gap began at 3.07 Å. Once relaxed, they were pressed 1.2 Å closer and relaxed again, which led to the same energy, within 0.002 J/m².", "spins": "The calculation has no spin polarisation, since parallel spins didn't lower the energy of one layer, as it began, by over 5 meV a cell.", "k_mesh": [18, 18], "values": {"normal_stiffness_GPa_per_nm": 58.7, "breathing_mode_per_cm": 35.0, "breathing_mode_share_of_rigid_motion": 1.0, "shear_stiffness_GPa_per_nm": 13.2, "shear_modes_per_cm": [16.6, 16.6], "gap_between_outermost_nuclei_angstrom": 3.052, "nearest_atoms": "Cl–Cl", "nearest_distance_angstrom": 3.63, "work_of_separation_J_per_m2": 0.252, "rigid_pull_angstrom_and_J_per_m2": [[-0.36, 0.0623], [-0.18, 0.0125], [0.0, 0.0], [0.18, 0.0081], [0.36, 0.0265], [0.54, 0.0489], [0.72, 0.0718], [0.9, 0.0934], [1.08, 0.1128]], "one_layer_as_it_lies_in_the_joint": {"method": "HSE06 plus r²SCAN's spin–orbit shift", "band_gap_eV": 1.54}, "bilayer": {"method": "HSE06 plus r²SCAN's spin–orbit shift", "band_gap_eV": 1.45}}, "structure_before_relaxing": {"lattice_angstrom": [[3.382, 0.0, 0.0], [-1.691, 2.9289, 0.0], [0.0, 0.0, 25.92]], "symbols": ["Zr", "Cl", "Cl", "Zr", "Cl", "Cl"], "positions_angstrom": [[0.0, 0.0, 9.727], [0.0, 1.953, 8.034], [0.0, 1.953, 11.426], [1.691, 0.976, 16.187], [0.0, 0.0, 14.494], [0.0, 0.0, 17.886]], "layer": [0, 0, 0, 1, 1, 1]}, "structure": {"lattice_angstrom": [[3.3882, 0.0, 0.0], [-1.6941, 2.9342, 0.0], [0.0, 0.0, 25.92]], "symbols": ["Zr", "Cl", "Cl", "Zr", "Cl", "Cl"], "positions_angstrom": [[0.0, 0.0, 9.721], [0.0, 1.956, 8.006], [0.0, 1.956, 11.434], [1.694, 0.978, 16.199], [0.0, 0.0, 14.486], [0.0, 0.0, 17.914]], "layer": [0, 0, 0, 1, 1, 1]}, "run_times": ["r²SCAN+rVV10 single points (3 atoms): 8 s on 4 vCPUs (AMD EPYC).", "r²SCAN+rVV10 single points (3 atoms): 7 s on 16 vCPUs (AMD EPYC).", "r²SCAN+rVV10 relaxation of the lattice in the DFT code, 2 runs (6 atoms): 61 to 139 s each on 4 vCPUs (AMD EPYC).", "r²SCAN+rVV10 relaxation, 3 runs (3 to 6 atoms): 10 to 22 s each on 4 vCPUs (AMD EPYC).", "r²SCAN+rVV10 single points, 6 runs (6 atoms): 42 to 289 s each on 4 vCPUs (AMD EPYC).", "r²SCAN+rVV10 band edges, 4 runs (3 to 6 atoms): 2 to 9 s each on 16 vCPUs (AMD EPYC, Intel Xeon).", "r²SCAN spin–orbit band edges, 2 runs (3 to 6 atoms): 6 to 15 s each on 16 vCPUs (AMD EPYC).", "HSE06 band edges, 2 runs (3 to 6 atoms): 6 to 13 s each on 16 vCPUs (AMD EPYC)."]}